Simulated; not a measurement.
{"property": "capture of carriers at a defect's level", "host": "fluorite CaF₂", "formula": "CaF2", "space_group": "Fm-3m", "defect": "an interstitial H", "symbol": "H_i", "level": "(0/-1)", "series": ["Capture at the levels of H_i in fluorite CaF₂", "Capture at the (0/-1) level of H_i in fluorite CaF₂, alone and with a neighbouring defect", "Capture at the (0/-1) level of interstitials in fluorite CaF₂", "Capture at the (0/-1) level of interstitial H, in several hosts"], "method": "Every value is calculated by DFT, and not measured, in our plane-wave PAW DFT code. Each is under its method's name: the screened hybrid HSE06; DD-r²SCAN, which is r²SCAN with a share of 1/ε∞ = 0.456 of unscreened exact exchange; the middle-range hybrid HISS; or plain r²SCAN, whose gap is too narrow. The cell has 120 sites, on r²SCAN's lattice, with one mean-value k-point and smooth cutoffs centred on 510 eV (HSE06 and HISS) and 570 eV (DD-r²SCAN and r²SCAN). Each charge's start came from a search of many sites, shapes and spins in r²SCAN and HSE06, on an earlier build. HSE06 relaxed those starts. To find two states that a downhill path joins, one charge's structure is then given the other charge and relaxed. Each method relaxed both states at those spins, and followed each along the line through the minima, with closed shells kept unpolarised. Lower electronic states were searched for at both minima's structures, and not at the other points. The points take a looser SCF tolerance than the default, which moved a test's energy by under 0.2 meV. Where the carrier leaves its orbital on the defect, the difference of the two curves is extended as a straight line. Levels have Kumagai and Oba's correction (Phys. Rev. B 89, 195205), and count from that method's own band edges. The ions beyond the cell are added, as a second vibration that a point charge displaces, to the relaxation energies, Huang–Rhys factors, light, barriers and cross-sections. Cross-sections follow Alkauskas, Yan and Van de Walle (Phys. Rev. B 90, 075202), on each method's anharmonic curves. All take HSE06's electron–phonon coupling with the bands within 26 meV of the edge, uncorrected for the cell's charge, and a point charge's Sommerfeld factor at HSE06's harmonic mean mass. That analysis is by our own code. There is no spin–orbit coupling, dispersion term, vibrational entropy or narrowing of the gap by vibrations.", "lab_check": {"result": "This kind missed most of the marks that were set before it was compared with measurements. Only its levels passed. The figures are HSE06's, mostly for Si, Ge and GaN, and no gate oxide or silicon nitride was checked.", "levels": "Passed in HSE06 and DD-r²SCAN, and missed in the other two. 55 of 57 were found, and missed by 0.13 eV on average (10% of the gap), and by up to 0.67. DD-r²SCAN's missed by 0.13, HISS's by 0.18 and r²SCAN's by 0.28. Differences within a host missed by 0.14 eV, which is 90% of their mean size, though those over 0.2 eV had the right sign in 93% of pairs. The only three in oxides (Ga₂O₃ and ZnO) were all about 0.4 eV too shallow (34 to 71% of their depth). HSE06's gaps of GaN and AlN are 8% too narrow, and the other hybrids' 5 to 16% too wide. Oxides' gaps may be further off.", "relaxation_energies": "Missed. 20 were too large by 0.17 eV on average (53% of the measured mean), as an offset and not a factor, and the other hybrids' were larger still. In GaN about 0.07 eV of that comes from how the measured ones are defined. Changes within a host were good to 28%, and those over 0.1 eV had the right sign in 96% of pairs. Ten phonon energies were 37% too low, largely as they leave out the ions beyond the cell.", "light": "Missed. All 16 energies were too low, by 0.45 eV on average (17%; DD-r²SCAN's missed by 12% and HISS's by 11%) and by up to 1.3 in ZnO, though changes over 0.2 eV within a host all had the right sign. Ten widths in GaN were within 11% on average, but their order was unreliable.", "cross_sections": "Missed badly. 30 of 44 got a value. The 16 that release under three times their relaxation energy were off by a median factor of 10, and by up to 10⁵. The other 14 were off by a median factor of about 6,000, and by up to 10¹⁰ or more, nearly all too low, as were all 7 at attractive centres.", "barriers": "Missed. The cross-sections' own had a value for only 11, which missed by 0.02 eV on average, or as much as their size. Of the 16 classical barriers on the curves, 8 were under 0.1 eV, and the rest were 0.12 to 2.3 eV. So a high barrier or a small cross-section here doesn't show that the real capture is slow."}, "known_error": "A random sample, of 69 levels of 25 defects, was repeated in HSE06 in a cell about twice as large, at one k-point. In gaps over 2 eV the levels moved by 0.3% of the gap on average, the relaxation energies by 1.5% of their mean and the barriers by 5% of theirs. In narrower gaps those were 1.3%, 7% and 27%, the last mostly in a few cases. Cross-sections typically moved under twofold, but at worst by over 10⁵ (in Ge). By the later, fuller set of those repeats, about one in nine distances between the minima, and one in seven Huang–Rhys factors, moved by 10% or more. Searching 26 crossings in all coordinates changed their barriers by about 20% of their mean, and lowered 5 by over 0.1 eV. In a small cell, VASP's HSE06 repeated 172 sums of the two relaxation energies to 0.3% of their mean in the wider gaps, and to 0.5% in the narrower. In one more it ended in another electronic state, and was 55% higher. A barrier that rests on an extended curve is rough. Searching 61 defects again, with three times the random moves, found a lower state at 7 of their 183 stable charges (4%).", "definitions": "Q is the mass-weighted distance along the straight line from the higher charge's minimum (x = 0) to the lower's (x = 1). A charge's relaxation energy is its energy at the other's structure above its own minimum. Its phonon energy is from the cell's curvature along Q about that minimum, and its Huang–Rhys factor counts the phonons in its relaxation. A barrier on the curves is the least classical energy at which the two states meet, with the carrier at its band's edge. Tunnelling or a crossing off the line can make a real activation energy far lower, and a repulsive centre's field adds to it. Marcus's is (released − λ)²/4λ, for the mean relaxation energy λ, where the two are within twofold. A capture is inverted if it releases more than the final charge's relaxation energy. Light's energies are vertical ones, between the level and that band's edge. They're given where they lie in the gap and both charges keep the carrier on the defect, and don't show that it glows. A width is at half height, for a Gaussian. It takes one vibration along the line for all those in the cell, and so is narrower than they would give wherever soft and stiff ones both take part. A cross-section is for direct capture by many phonons alone, into one final structure, and is the coefficient over √(3kT/m), with the density-of-states mass. It leaves out capture through excited or hydrogen-like states, other vibrations, Auger capture and light, so a real one can be far larger. The carrier is taken to be in its band, though many oxides trap holes by themselves. A host's atom between the sites, with an empty site beside it, has sometimes just swung aside by about 1 Å, with its bonds whole. A small v is a vacancy.", "band_gap_eV": {"HSE06": 9.44, "DD-r²SCAN": 12.76, "HISS": 10.6, "r²SCAN": 8.03}, "level_above_valence_band_eV": {"HSE06": 5.69, "DD-r²SCAN": 8.08, "HISS": 6.62, "r²SCAN": 4.67}, "distance_between_the_minima_u½Å": {"HSE06": 2.78, "DD-r²SCAN": 2.77, "HISS": 2.79, "r²SCAN": 2.74}, "longest_move_of_an_atom_Å": {"HSE06": 0.14, "DD-r²SCAN": 0.14, "HISS": 0.14, "r²SCAN": 0.14}, "part_of_each_relaxation_energy_from_ions_beyond_the_cell_eV": 0.56, "states": [{"charge": 0, "net_spin_μB": 1, "structure_in_HSE06": "One H lies between the sites, with 8 F at 2.38 Å and 4 Ca at 2.73 Å. Only an atom's twelve nearest neighbours are counted, and others may be as near as the last.", "relaxation_energy_eV": {"HSE06": 2.14, "DD-r²SCAN": 2.23, "HISS": 2.21, "r²SCAN": 2.06}, "phonon_energy_meV": {"HSE06": 41, "DD-r²SCAN": 42, "HISS": 42, "r²SCAN": 41}, "Huang_Rhys_factor": {"HSE06": 48.0, "DD-r²SCAN": 49.0, "HISS": 49.0, "r²SCAN": 46.0}}, {"charge": -1, "net_spin_μB": 0, "structure_in_HSE06": "One H lies between the sites, with 8 F at 2.50 Å and 4 Ca at 2.58 to 2.59 Å. Only an atom's twelve nearest neighbours are counted, and others may be as near as the last.", "relaxation_energy_eV": {"HSE06": 2.12, "DD-r²SCAN": 2.23, "HISS": 2.18, "r²SCAN": 2.04}, "phonon_energy_meV": {"HSE06": 42, "DD-r²SCAN": 43, "HISS": 42, "r²SCAN": 41}, "Huang_Rhys_factor": {"HSE06": 47.0, "DD-r²SCAN": 48.0, "HISS": 48.0, "r²SCAN": 45.0}}], "electron_capture": {"reaction": "H_i(0) + e⁻ → H_i(-1)", "centre": "neutral", "energy_released_eV": {"HSE06": 3.75, "DD-r²SCAN": 4.68, "HISS": 3.98, "r²SCAN": 3.37}, "Marcus's_barrier_eV": {"HSE06": 0.31, "DD-r²SCAN": 0.68, "HISS": 0.36, "r²SCAN": 0.21}, "emitted_light_eV": {"HSE06": 1.64, "DD-r²SCAN": 2.45, "HISS": 1.79, "r²SCAN": 1.32}, "its_width_at_0_K_eV": {"HSE06": 0.72, "DD-r²SCAN": 0.75, "HISS": 0.74, "r²SCAN": 0.7}, "absorbed_light_that_frees_the_carrier_eV": {"HSE06": 5.89, "DD-r²SCAN": 6.91, "HISS": 6.19, "r²SCAN": 5.43}, "direct_multiphonon_cross_section_at_300_K_cm²": {"HSE06": 4.8e-18, "DD-r²SCAN": 6.9e-22, "HISS": 1.7e-18, "r²SCAN": 6.9e-17}, "its_range_among_the_hybrids_in_decades": 3.8, "in_HSE06": {"coupling_eV_per_u½Å": 0.059, "coupling_taken_at": "H_i(-1)", "Sommerfeld_factor_at_300_K": 1.0, "coefficient_at_300_K_cm³_per_s": 7.6e-11, "cross_section_cm²": {"150 K": 8.8e-19, "450 K": 2.5e-17}, "its_activation_energy_near_300_K_eV": 0.1}}, "hole_capture": {"reaction": "H_i(-1) + h⁺ → H_i(0)", "centre": "attractive", "energy_released_eV": {"HSE06": 5.69, "DD-r²SCAN": 8.08, "HISS": 6.62, "r²SCAN": 4.67}, "barrier_on_the_curves_eV": {"DD-r²SCAN": "over 2.5"}, "Marcus's_barrier_eV": {"HSE06": 1.49, "DD-r²SCAN": "over 2.5", "HISS": 2.23, "r²SCAN": 0.83}, "emitted_light_eV": {"HSE06": 3.55, "DD-r²SCAN": 5.85, "HISS": 4.41, "r²SCAN": 2.61}, "its_width_at_0_K_eV": {"HSE06": 0.74, "DD-r²SCAN": 0.76, "HISS": 0.75, "r²SCAN": 0.72}, "absorbed_light_that_frees_the_carrier_eV": {"HSE06": 7.81, "DD-r²SCAN": 10.31, "HISS": 8.8, "r²SCAN": 6.71}, "doubts_on_the_cross_section": "The coupling along the line is very weak, as it is where symmetry forbids it, so other vibrations, or a band just past the edge, may carry the capture. An attractive centre often captures much faster through its hydrogen-like states.", "direct_multiphonon_cross_section_at_300_K_cm²": {"HSE06": "under 1e-24", "DD-r²SCAN": "under 1e-24", "HISS": "under 1e-24", "r²SCAN": "under 1e-24"}, "in_HSE06": {"coupling_eV_per_u½Å": 0.0, "coupling_taken_at": "H_i(0)", "Sommerfeld_factor_at_300_K": 31.0}}, "agreement_between_methods": {"the_level_lies": {"in the gap's upper half": "HSE06, DD-r²SCAN, HISS and r²SCAN"}, "the_lower_barrier_on_the_curves_is": {"the electron's": "HSE06, DD-r²SCAN, HISS and r²SCAN"}, "the_electron's_capture_is": {"inverted": "HSE06, DD-r²SCAN, HISS and r²SCAN"}, "the_hole's_capture_is": {"inverted": "HSE06, DD-r²SCAN, HISS and r²SCAN"}, "range_of_λ_among_the_hybrids_as_percent_of_its_mean": 5}, "atoms_in_HSE06": {"orbital_that_takes_the_carrier": "By Löwdin's projections at x = 0.5 and one k-point, which can make like atoms differ, it has 76% on H1 (mostly s), and 0% on the half of the atoms that is furthest from the defect.", "bonds_and_near_distances_that_change_most_Å_from_0_to_-1": ["Ca4–F9 2.353 → 2.447", "Ca1–F10 2.353 → 2.447", "F2–Ca8 2.336 → 2.243", "Ca9–F1 2.336 → 2.243", "Ca7–F6 2.335 → 2.243", "Ca6–F5 2.335 → 2.243"], "columns": "atom | place at x = 0, in Å from the defect's middle | move to x = 1, in Å | moments at x = 0 and 1, in μB | Bader charges likewise", "nearest_atoms": ["H1 | 0.00 0.00 0.00 | 0.00 0.00 0.00 | 0.59 0.00 | 0.01 -0.69", "F1 | -1.38 -1.37 1.37 | -0.07 -0.07 0.07 | 0.03 0.00 | -0.86 -0.86", "F2 | 1.38 -1.37 1.37 | 0.07 -0.07 0.07 | 0.03 0.00 | -0.86 -0.86", "F3 | -1.37 -1.37 -1.38 | -0.07 -0.07 -0.07 | 0.03 0.00 | -0.86 -0.86", "F4 | 1.38 1.38 1.37 | 0.07 0.07 0.07 | 0.03 0.00 | -0.86 -0.86", "F5 | 1.37 1.37 -1.38 | 0.07 0.07 -0.07 | 0.03 0.00 | -0.86 -0.86", "F6 | -1.38 1.38 -1.37 | -0.07 0.07 -0.07 | 0.03 0.00 | -0.86 -0.86", "F7 | -1.38 1.38 1.37 | -0.07 0.07 0.07 | 0.03 0.00 | -0.86 -0.86", "F8 | 1.38 -1.38 -1.38 | 0.07 -0.07 -0.07 | 0.03 0.00 | -0.86 -0.86", "Ca1 | 2.73 0.00 0.00 | -0.14 0.00 0.00 | 0.03 0.00 | 1.71 1.70", "Ca2 | 0.00 0.00 -2.73 | 0.00 0.00 0.14 | 0.03 0.00 | 1.71 1.70", "Ca3 | 0.00 2.73 0.00 | 0.00 -0.14 0.00 | 0.03 0.00 | 1.71 1.70", "Ca4 | -2.73 0.00 0.00 | 0.14 0.00 0.00 | 0.03 0.00 | 1.71 1.70", "Ca5 | 0.00 -2.73 0.00 | 0.00 0.14 0.00 | 0.03 0.00 | 1.71 1.70", "F9 | -4.08 1.36 1.36 | -0.01 0.00 0.00 | 0.00 0.00 | -0.85 -0.86", "F10 | 4.08 -1.36 -1.36 | 0.01 0.00 0.00 | 0.00 0.00 | -0.85 -0.86", "Ca6 | 2.72 2.72 -2.72 | 0.01 0.02 -0.01 | 0.00 0.00 | 1.71 1.70", "Ca7 | -2.72 2.72 -2.72 | -0.01 0.01 -0.02 | 0.00 0.00 | 1.71 1.70", "Ca8 | 2.72 -2.72 2.72 | 0.01 -0.01 0.02 | 0.00 0.00 | 1.71 1.70", "Ca9 | -2.72 -2.72 2.72 | -0.01 -0.02 0.01 | 0.00 0.00 | 1.71 1.70"]}, "curves_in_HSE06": {"columns": "x | Q in u½Å | the cell's energy in eV above its own minimum, of H_i(0) | of H_i(-1). Brackets mark a point that the curve leaves out, as one charge's electrons are changing their state there or before it, and a dash one that wasn't obtained.", "points": ["-1.29 | -3.59 | 2.599 | (7.152)", "-0.95 | -2.63 | 1.400 | 5.429", "-0.62 | -1.72 | 0.600 | 3.907", "-0.30 | -0.83 | 0.140 | 2.578", "0.00 | 0.00 | 0.000 | 1.552", "0.25 | 0.70 | 0.098 | 0.882", "0.50 | 1.39 | 0.393 | 0.395", "0.75 | 2.09 | 0.884 | 0.100", "1.00 | 2.78 | 1.574 | 0.000", "1.30 | 3.61 | 2.650 | 0.143", "1.61 | 4.47 | 4.076 | 0.604", "1.92 | 5.35 | 5.827 | 1.404", "2.25 | 6.26 | (7.746) | 2.606"]}, "host_crystal": {"primitive_cell_Å": ["2.7193 -2.7193 0.0000", "-2.7193 0.0000 -2.7193", "2.7193 2.7193 0.0000"], "supercell_matrix": [[-4, -3, -1], [-2, 2, 1], [-2, -3, -4]], "nearest_image_Å": 12.8, "means_over_directions_in_r²SCAN": {"optical_permittivity": 2.19, "static_permittivity": 7.24, "mean_longitudinal_optical_phonon_meV": 59}, "masses_of_one_band_and_valley_in_HSE06": {"electron": {"density_of_states": 0.55, "harmonic_mean": 0.55}, "hole": {"density_of_states": 3.4, "harmonic_mean": 1.9}}}, "notes_on_the_results": {"notes_with_values_in_HSE06_unless_they_name_another_method": ["H_i(0) is never the lowest charge (a negative U), by at least 0.35 eV: +1 and -1 are equal at 6.04 eV from the valence band's edge."]}, "run_times": ["HSE06 relaxation and search for lower electronic states in our DFT code, 3 runs (121 atoms): 17 to 20 s each on one H100.", "HSE06 in our DFT code: both charges' relaxations, the points of both curves, and the searches for lower electronic states (121 atoms): 132 s on one H100.", "HSE06 relaxation of the perfect supercell, and band edges in the primitive cell, in our DFT code (120 atoms): 10 s on one H100.", "HSE06 electron–phonon couplings with the band edges in our DFT code (121 atoms): 142 s on one H100.", "DD-r²SCAN in our DFT code: both charges' relaxations, the points of both curves, and the searches for lower electronic states (121 atoms): 225 s on one H100.", "DD-r²SCAN relaxation of the perfect supercell, and band edges in the primitive cell, in our DFT code (120 atoms): 18 s on one H100.", "HISS in our DFT code: both charges' relaxations, the points of both curves, and the searches for lower electronic states (121 atoms): 151 s on one H100.", "HISS relaxation of the perfect supercell, and band edges in the primitive cell, in our DFT code (120 atoms): 21 s on one H100.", "r²SCAN in our DFT code: both charges' relaxations, the points of both curves, and the searches for lower electronic states (121 atoms): 599 s on 32 vCPUs (AMD EPYC 9755).", "r²SCAN relaxation of the perfect supercell, and band edges in the primitive cell, in our DFT code (120 atoms): 43 s on 32 vCPUs (Intel Xeon)."]}